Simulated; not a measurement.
{"formula": "SbAs2P", "space_group": "Pm", "property": "Bader charges", "method": {"name": "r²SCAN+rVV10, with Bader's analysis of the density", "program": "our DFT code", "known_error": "In our tests on over 100 crystals, our DFT code's and VASP's mean charges of an element differed by 0.01 e in the median, and by about 0.3 e at most, in perchlorates, where our DFT code's match a calculation with all the electrons."}, "notes": ["Sites are numbered by element in the order of the structure's list, and are given only where an element's atoms differ by 0.05 e or more.", "A Bader charge is not an oxidation state: in a salt it's usually smaller, and in an alloy it also counts how the atoms share the space.", "Our own script averages the atoms' charges, and gives any maximum of the density on a bond between two like atoms of a non-metal or metalloid to those atoms.", "Electrons between the atoms, as in an electride, count as an atom's unless the density has a maximum there.", "The values leave out spin–orbit coupling."], "values": {"mean_charges_e": {"Sb": 0.61, "As": -0.06, "P": -0.48}, "charges_of_unlike_sites_e": {"As1": -0.17, "As2": 0.05}, "mean_basin_volumes_Å3": {"Sb": 25.7, "As": 23.0, "P": 23.6}}, "structure": {"cell": {"a": 4.388, "b": 3.755, "c": 6.007, "beta": 105.59}, "sites": [["Sb", "1a", 0, 0, 0], ["As", "1a", 0.0346, 0, 0.5583], ["As", "1b", 0.4121, 0.5, 0.5507], ["P", "1b", 0.403, 0.5, 0.1535]], "relaxed_in": "r²SCAN+rVV10", "starting_structure": "a calculated one from the Alexandria database"}, "ground_state": {"method": "r²SCAN+rVV10", "program": "our DFT code", "energy_above_hull_meV_per_atom": 88, "magnetic_order": "none"}, "run_times": {"this_property": ["Our DFT code, r²SCAN+rVV10 single point with Bader charges (4 atoms, 2,244 k-points): 25 s on 16 vCPUs (Intel Xeon)."]}}